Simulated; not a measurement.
{"formula": "Tb2NiMnO6", "space_group": "P2_1/c", "property": "electric field gradients and quadrupole couplings", "method": {"name": "r²SCAN+U (U = 2.4 eV on Ni and 1.7 eV on Mn)", "program": "our DFT code", "known_error": "In our tests on 74 crystals, none a known magnet or with a U, 83 quadrupole couplings lay typically 10% from the measured ones, but small ones can be far off, and in four salts with nearly degenerate d orbitals Fe's Mössbauer splittings were mostly 1.6 to 3 times too large."}, "notes": ["The gradients are for atoms at rest. Vzz is the tensor's principal value of largest size. A coupling is the size of eQVzz/h, for the isotope's tabulated quadrupole moment Q (Stone, IAEA, INDC(NDS)-0833, 2021). A site's number counts its element's sites in the structure's order.", "The gradient at Ni is less sure than the known error says. In our repeats of gradients over 0.3 × 10²¹ V/m² that passed our other checks, our DFT code's and VASP's sizes differed by over a quarter at 17 of 48 sites of Ni and 12 of 44 of Ir, against 4% of all others.", "The gradients are those of the magnetic state, whose order, uneven filling of the orbitals or slight distortion can give a site a gradient or an asymmetry that the structure's symmetry forbids. Where it makes a site's atoms differ, the largest is given. An NQR line leaves out the hyperfine field of that order, which would split it.", "Any hyperfine field from the 4f moments of Tb is left out.", "The remaining notes are on the crystal's structure and ground state.", "Tb is calculated as trivalent, with its 4f electrons held in the core, so their moment and levels are left out. Its PAW file is pslibrary's, regenerated with an added f projector that was set by agreement with VASP.", "Tb's filled 4f level can really lie above the anions' bands, and narrow the gap greatly.", "In our tests on oxides, the gap in r²SCAN with a U missed measured ones by 0.5 eV on average, and was about as often too wide as too narrow.", "r²SCAN+U can choose the wrong magnetic order, or give one to a crystal that really has none."], "values": {"sites": {"Tb": {"Vzz_1e21_V_per_m2": null}, "Ni": {"Vzz_1e21_V_per_m2": -1.6, "asymmetry": 0.6, "isotope": "61Ni", "quadrupole_coupling_size_MHz": 6.28, "highest_NQR_line_MHz": 3.32}, "Mn": {"Vzz_1e21_V_per_m2": 1.24, "asymmetry": 0.51, "Vzz_axis": "towards a neighbouring O", "isotope": "55Mn", "quadrupole_coupling_size_MHz": 9.92, "highest_NQR_line_MHz": 2.85}, "O1": {"Vzz_1e21_V_per_m2": 7.33, "asymmetry": 0.24, "isotope": "17O", "quadrupole_coupling_size_MHz": 4.54, "highest_NQR_line_MHz": 1.35}, "O2": {"Vzz_1e21_V_per_m2": 7.75, "asymmetry": 0.26, "isotope": "17O", "quadrupole_coupling_size_MHz": 4.8, "highest_NQR_line_MHz": 1.42}, "O3": {"Vzz_1e21_V_per_m2": 7.44, "asymmetry": 0.19, "isotope": "17O", "quadrupole_coupling_size_MHz": 4.6, "highest_NQR_line_MHz": 1.37}}}, "structure": {"cell": {"a": 5.236, "b": 5.545, "c": 9.125, "beta": 124.62}, "sites": [["Tb", "4e", 0.2307, 0.0696, 0.7491], ["Ni", "2a", 0, 0, 0], ["Mn", "2d", 0.5, 0, 0.5], ["O", "4e", 0.1543, 0.1887, 0.4501], ["O", "4e", 0.2613, 0.7093, 0.4458], ["O", "4e", 0.3601, 0.0318, 0.2581]], "relaxed_in": "r²SCAN+U (U = 2.4 eV on Ni and 1.7 eV on Mn)", "starting_structure": "a calculated one from the Materials Project"}, "ground_state": {"method": "r²SCAN+U", "program": "our DFT code", "energy_above_hull_meV_per_atom": 0, "magnetic_order_without_4f_moments": "ferromagnetic"}, "notes_on_the_results": {"notes": ["In 10²¹ V/m², Vzz comes out as −13.7 (asymmetry 0.20) at Tb. That isn't given as a value, since the 4f electrons are frozen as a round shell, which leaves out their own gradient.", "By Löwdin's projections, Mn's d orbitals hold 4.99 electrons, and dxy + dx²−y² − (dxz + dyz)/2 − dz² is +0.01, with z along the axis of Vzz. These counts move charge from anions to cations, so they compare only between sites with like neighbours, and to about 0.03 electron. A positive imbalance makes Vzz more positive, but uneven p orbitals, which aren't counted, often outweigh it."]}, "run_times": {"this_property": ["Our DFT code, r²SCAN+U single point with electric field gradients (20 atoms, 200 k-points, spin-polarised): 53 s on 16 vCPUs (AMD EPYC).", "Our DFT code, r²SCAN+U single point (20 atoms, 200 k-points, spin-polarised): 46 s on 16 vCPUs (AMD EPYC).", "Together these used 26 vCPU-minutes."]}}